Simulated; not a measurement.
{"formula": "FePd5Te", "space_group": "P4/mmm", "property": "electric field gradients and quadrupole couplings", "method": {"name": "r²SCAN", "program": "our DFT code", "known_error": "In our tests on 74 crystals, none a known magnet or with a U, 83 quadrupole couplings lay typically 10% from the measured ones, but small ones can be far off, and in four salts with nearly degenerate d orbitals Fe's Mössbauer splittings were mostly 1.6 to 3 times too large."}, "notes": ["The gradients are for atoms at rest. Vzz is the tensor's principal value of largest size. A coupling is the size of eQVzz/h, for the isotope's tabulated quadrupole moment Q (Stone, IAEA, INDC(NDS)-0833, 2021). A site's number counts its element's sites in the structure's order.", "Spin–orbit coupling is left out, which can move the gradients at and beside Te. In our tests it moved some heavy elements' by next to nothing, and Bi's in Bi₂Se₃ by over half.", "The gradients are those of the magnetic state, whose order, uneven filling of the orbitals or slight distortion can give a site a gradient or an asymmetry that the structure's symmetry forbids. Where it makes a site's atoms differ, the largest is given. An NQR line leaves out the hyperfine field of that order, which would split it.", "The remaining notes are on the crystal's structure and ground state.", "r²SCAN can give a metal moments that are too large, or that the real one lacks, and can choose the wrong order."], "caution": "Some of these results are doubtful; see the notes after them.", "structure": {"cell": {"a": 3.969, "c": 7.396}, "sites": [["Fe", "1a", 0, 0, 0], ["Pd", "1c", 0.5, 0.5, 0], ["Pd", "4i", 0, 0.5, 0.2526], ["Te", "1d", 0.5, 0.5, 0.5]], "relaxed_in": "r²SCAN", "starting_structure": "a calculated one from the Alexandria database"}, "values": {"sites": {"Fe": {"Vzz_1e21_V_per_m2": 2.53, "asymmetry": 0.0}, "Pd1": {"Vzz_1e21_V_per_m2": -1.26, "asymmetry": 0.0, "Vzz_axis": "along c", "isotope": "105Pd", "quadrupole_coupling_size_MHz": 20.1, "highest_NQR_line_MHz": 6.03}, "Pd2": {"Vzz_1e21_V_per_m2": 3.5, "asymmetry": 0.31, "Vzz_axis": "along c", "isotope": "105Pd", "quadrupole_coupling_size_MHz": 55.8, "highest_NQR_line_MHz": 16.4}, "Te": {"Vzz_1e21_V_per_m2": 3.3, "asymmetry": 0.0}}}, "ground_state": {"method": "r²SCAN", "program": "our DFT code", "energy_above_hull_meV_per_atom": 27, "magnetic_order": "antiferromagnetic"}, "notes_on_the_results": {"notes": ["At Pd1, a coarser mesh of k-points changes the gradient by 12%.", "By Löwdin's projections, Pd1's d orbitals hold 9.37 electrons, and dxy + dx²−y² − (dxz + dyz)/2 − dz² is −0.01, with z along the axis of Vzz; Pd2's d orbitals hold 9.38 electrons, and dxy + dx²−y² − (dxz + dyz)/2 − dz² is +0.05, with z along the axis of Vzz. These counts move charge from anions to cations, so they compare only between sites with like neighbours, and to about 0.03 electron. A positive imbalance makes Vzz more positive, but uneven p orbitals, which aren't counted, often outweigh it.", "The gradient at Pd1 and Pd2 is what is left of large parts that cancel. In our repeats of gradients over 0.3 × 10²¹ V/m² that passed our other checks, our DFT code's and VASP's sizes differed by over a quarter at 3 of 36 sites of Pd and 12 of 55 of Pt.", "At Fe and Te, a coarser mesh of k-points may change the gradient by up to a quarter, or by 0.04 × 10²¹ V/m² where it is small."]}, "run_times": {"this_property": ["Our DFT code, r²SCAN single point with electric field gradients, 2 runs (14 atoms, spin-polarised): 26 s (392 k-points) and 40 s (768 k-points) on 16 vCPUs (AMD EPYC).", "Our DFT code, r²SCAN single point (14 atoms, 392 k-points, spin-polarised): 32 s on 16 vCPUs (AMD EPYC).", "Together these used 26 vCPU-minutes."]}}